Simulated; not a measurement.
{"formula": "NaCd4P3", "space_group": "R-3m", "property": "barrier to an ion's migration", "of": {"ion": "Na", "charge": 1, "mechanism": "vacancy", "path": "the easiest"}, "method": {"name": "r²SCAN in a supercell, on paths from nudged elastic bands in the learned potential PET-MAD", "program": "The DFT code, with UPET 0.3.1 and ASE 3.30 for the paths", "known_error": "For vacancies of singly charged cations in eleven crystals in our tests, plain r²SCAN missed measured barriers by 0.1 eV on average, and at worst by 0.3 eV."}, "notes": ["The barrier is the least energy, above the lowest form of one isolated vacancy, at which the hops that were found join into an endless path. The energy to make the vacancy, its binding to other defects, and zero-point motion are left out.", "The supercell has 128 atoms and repeats every 15.0 Å, with the crystal's lattice held. The vacancy is made by removing Na⁺, against a uniform background charge, so no polaron goes with it.", "The potential's own figures and the size corrections come from structures that the learned potential PET-MAD relaxed and DFT didn't. The potential was trained on r²SCAN, and has no notion of charge.", "Each energy has its own size correction, for the strain between the defect and its periodic copies, which the potential finds in a cell of 256 atoms.", "The search follows a limited number of forms and hops, and can miss a lower path.", "Fixed settings of the search for hops, unless a run says otherwise: BFGS relaxes the defect's forms to 0.015 eV/Å or for 150 steps, whichever comes first. Each hop is first relaxed halfway along, in up to 5 of the roomiest ways past the atoms in between. Only hops that may bear on a barrier, and a few more, get a band, by one of those ways. Another way gets one only if its middle lies below that band's top, so a lower way can be missed. A band starts with 5 to 9 images between its ends, and has springs of 1 eV/Å² and the improved tangent. FIRE moves it to 0.3 eV/Å or for 25 steps, and then, with its top image climbing and looser limits for the others, to 0.04 eV/Å or for 80 steps. A band that passes a resting place is split there. A top image that hasn't settled is then moved on its own, by BFGS. A hop is given up if its ends relax to other places, if over 0.12 eV/Å is left on its top image, or if an atom jumps over 2.2 Å between images. In a larger cell BFGS relaxes each form and saddle to 0.01 eV/Å or for 110 steps, with a saddle kept from moving along its unstable mode, or along its band if none is found. It counts as lost there if its fastest atom's distance to one of its 4 nearest neighbours changes by over 0.3 Å. Any band still running 120 minutes into the search is stopped, and so is any relaxation at 180 minutes.", "Fixed settings of the denser bands in PET-MAD: up to 12 hops that still have no saddle, and may decide the easiest path or the barrier that was asked for, get such bands from two starts, and keep the lower. Those have 7 to 35 images between their ends, whatever number the run has set, and springs of 5 eV/Å². FIRE moves them whole for up to 250 steps, and only then do their top images climb, by BFGS. They are given up 220 minutes into the search, and in this potential the search's other two limits on time are 180 minutes longer than usual.", "Fixed settings of DFT's correction of a hop: it takes up to 10 quasi-Newton steps, which start from the potential's force constants and move no atom over 0.2 Å. They end once the next is predicted to change the energy by under 0.02 eV, or 0.06 after the last that is allowed, and that change is added. A saddle whose first forces reach 0.15 eV/Å (rms) is also tested by a step off it, if any step is left."], "caution": "Some of these results are doubtful; see the notes after them.", "structure": {"cell": {"a": 4.346, "c": 33.447}, "sites": [["Na", "3a", 0, 0, 0], ["Cd", "6c", 0, 0, 0.2005], ["Cd", "6c", 0, 0, 0.4018], ["P", "3b", 0, 0, 0.5], ["P", "6c", 0, 0, 0.278]], "relaxed_in": "r²SCAN", "starting_structure": "a calculated one from the Open Quantum Materials Database"}, "values": {"barrier_eV": 0.71, "path_crosses_the_crystal": "in the ab plane", "hops_calculated_in_DFT": [{"between": "two Na sites", "length_Å": 4.35, "direction": "along a", "saddle_above_the_lowest_form_eV": 0.71}], "neighbours_of_the_moving_ion": {"at_the_limiting_saddle": "2 P at 2.63 to 2.67 Å and 2 Cd at 2.89 to 3.24 Å", "nearest_other_atom_there": "P at 3.32 Å", "nearest_P_there_had_they_not_moved": "2.19 to 2.37 Å", "nearest_P_when_it_is_on_its_lattice_site": "6 at 3.12 Å"}, "size_correction_in_the_barrier_eV": 0.05, "by_the_learned_potential_alone": {"barrier_eV": 0.62, "energies_along_the_limiting_hop_without_size_correction_eV": [0.0, 0.12, 0.19, 0.23, 0.42, 0.57, 0.47, 0.24, 0.18, 0.14, 0.01], "limiting_hop_bows_by_Å": 0.5}}, "ground_state": {"method": "r²SCAN", "program": "dft", "energy_above_hull_meV_per_atom": 0, "magnetic_order": "none"}, "notes_on_the_results": {"notes": ["In PET-MAD the perfect supercell is slightly unstable: relaxed from small random shifts, its atoms end up to 0.31 Å from their sites, and its energy falls by 1.2 meV per atom, or 0.16 eV in all. The hops are those of the distorted supercell, with one of each kind standing for the rest.", "The potential, which knows no charge, moves atoms of another element by over 0.7 Å, so DFT also started the charged vacancy without that move. The two starts ended differently. At its last step, settled or not, the one without the move lay about as low as the lowest form in r²SCAN.", "On the potential's vacancy and saddle, r²SCAN found forces of 0.04 eV/Å (rms). Relaxing them in r²SCAN moved atoms by up to 0.06 Å. That took 1 step for the vacancy and 1 step for the saddle.", "Of 3 candidate hops, the potential has a finished band for 2. With no correction for the cell's size, it has the limiting hop's top at 0.57 eV. The lowest hop that this calculation left to the potential is one of 11.43 Å along ⟨−1 1 1⟩, with its top at 1.73 eV. Those with no finished band include one of 12.23 Å along ⟨2 −2 1⟩, whose roughly relaxed middle lies at 1.73 eV.", "Joining hops into one network in all three directions takes 1.59 eV, by a calculation that rests partly on structures which only the potential PET-OMat relaxed. The search tries no hop longer than 12.5 Å, and the 1.59 eV hop is nearly that long, so it may have missed a lower path. As the potential PET-OMat relaxes it, the path of the 1.59 eV hop bows 2.9 Å, so there may be other ways between its ends, which weren't followed.", "In the supercell the potential has 0.57 eV for the saddle that limits its own easiest path, and on the same structures, with no atom moved, a second potential, PET-OMat, has 0.56 eV.", "The remaining notes are on the crystal's structure and ground state.", "In r²SCAN, a gap as narrow as this crystal's is often half the real one, or less."]}, "run_times": {"this_property": ["The learned potential PET-MAD, relaxations and nudged elastic bands for a vacancy's hops, then single points of the smaller cell in PET-OMat (127 atoms, at least 2 paths, minima and saddles relaxed again with 255 atoms): 15 min on 16 vCPUs (AMD EPYC).", "The learned potential PET-MAD, finite-difference Hessian to precondition DFT's steps, 3 runs (127 atoms): 1.7 to 2.7 min each on 4 vCPUs (Intel Xeon), summing to 6.5 min.", "r²SCAN single point, 7 runs (127 atoms, 4 k-points, charged cell): 37 s to 1.9 min each on 16 vCPUs, summing to 9.5 min.", "Together these used 7.0 vCPU-hours."]}}